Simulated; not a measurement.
{"formula": "CsTh2(PO4)3", "space_group": "C2/c", "property": "surface energy and band edges", "of": {"face": "(1 1 0)", "termination": "O (out of PO), with 2 O at 1.00 Å, Cs at 1.22 Å, P (out of PO) at 1.31 Å and O at 2.10 Å beneath it as cut"}, "method": {"name": "r²SCAN on a slab, with HSE06 for the band edges that are marked so", "program": "dft", "known_error": "In our tests on ten faces, ionisation energies were on average 0.4 eV off in HSE06 and 0.8 in r²SCAN, and up to 1.1 and 1.7 too low (MgO), and seven faces' affinities 0.3 and 0.4 eV off on average, and up to 0.9 and 1.2; the surface energy is untested."}, "notes": ["The band edges are the crystal's own, and leave out the face's states in the gap.", "The cut isn't flat, but goes round some atoms.", "The cut breaks 10.4 Cs–O (2.97 to 3.56 Å) and 7.8 Th–O (2.38 to 2.52 Å) bonds per nm², for the two new faces together.", "The slab is bare and stoichiometric. A learned potential (PET-OMat) chose its cut and starting positions, from which r²SCAN relaxed it, with its middle held. A reconstruction may have been missed.", "The values leave out spin–orbit coupling.", "The remaining notes are on the crystal's structure and ground state.", "The gap in r²SCAN is typically 20 to 30% too narrow, by our tests."], "caution": "Some of these results are doubtful; see the notes after them.", "values": {"surface_energy_J_per_m2": 0.77, "ionisation_energy_eV": 7.63, "electron_affinity_eV": 2.39, "ionisation_energy_hse06_eV": 8.48, "electron_affinity_hse06_eV": 1.58, "gap_at_face_eV": 4.02, "filled_surface_states_above_valence_top_eV": 0.99, "empty_surface_states_below_conduction_bottom_eV": 0.24, "tensile_surface_stress_averaged_over_directions_N_per_m": 0.8, "outer_atoms_move_out_from_slab_middle_A": {"O": -0.04}}, "structure": {"cell": {"a": 17.996, "b": 6.992, "c": 8.189, "beta": 103.22}, "sites": [["Cs", "4e", 0, 0.0879, 0.25], ["Th", "8f", 0.155, 0.4065, 0.0318], ["P", "4e", 0, 0.5889, 0.25], ["P", "8f", 0.1929, 0.0918, 0.6791], ["O", "8f", 0.0275, 0.2937, 0.9108], ["O", "8f", 0.0718, 0.4694, 0.2428], ["O", "8f", 0.1473, 0.0931, 0.1445], ["O", "8f", 0.156, 0.2563, 0.5681], ["O", "8f", 0.2044, 0.1521, 0.8671], ["O", "8f", 0.2229, 0.4466, 0.3304]], "relaxed_in": "r²SCAN", "starting_structure": "a calculated one from the Materials Project", "slab": {"atoms": 108, "thickness_A": 19.5, "surface_cell": {"a": 8.19, "b": 9.65, "gamma": 102.3}}}, "ground_state": {"method": "r²SCAN", "program": "dft", "energy_above_hull_meV_per_atom": 0, "magnetic_order": "none"}, "notes_on_the_results": {"notes": ["Relaxing moves Cs atoms by up to 1.0 Å, so the values are of a face that has rearranged, and may no longer end as it was cut."]}, "run_times": {"this_property": ["The learned potential PET-OMat, first guess at the structure, which DFT may not use (36 atoms): 13 s on 4 vCPUs (AMD EPYC).", "The learned potential PET-OMat, screening and relaxations of candidate slabs, 4 runs: from 2.6 min (at most 128 atoms, 1 face) to 26 min (at most 128 atoms, 13 faces) on 16 vCPUs (AMD EPYC), summing to 51 min.", "r²SCAN relaxation in a fixed cell, 5 runs (cell with vacuum): from 24 s (72 atoms, 6 k-points, 8 steps) to 70 s (108 atoms, 4 k-points, 8 steps) on 16 vCPUs (AMD EPYC), summing to 3.6 min.", "r²SCAN single point, 9 runs: from 6 s (36 atoms, 36 k-points) to 40 s (108 atoms, 9 k-points, cell with vacuum) on 16 vCPUs, summing to 3.0 min.", "r²SCAN single point (36 atoms, 24 k-points): 17 s on 4 vCPUs (AMD EPYC).", "r²SCAN single point with band energies, 2 runs (108 atoms, bands at 17 k-points, cell with vacuum): 50 s (6 k-points) and 60 s (9 k-points) on 16 vCPUs (AMD EPYC).", "r²SCAN single point with band energies (36 atoms, 15 k-points, bands at 1 k-point): 16 s on 4 vCPUs (AMD EPYC).", "HSE06 single point with band energies (36 atoms, 15 k-points, bands at 5 k-points): 30 s on 16 vCPUs (AMD EPYC).", "HSE06 single point, 2 runs (72 atoms, 4 k-points, cell with vacuum): 63 to 71 s each on 16 vCPUs (AMD EPYC).", "Together these used 17 vCPU-hours.", "These runs were for 3 cuts of its faces together."]}}